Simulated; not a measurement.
{"formula": "InGaS3", "space_group": "Cmc2_1", "property": "point defect", "of": {"defect": "Mg on Ga's site"}, "method": {"name": "HSE06 supercell at one k-point, with the atoms held where r²SCAN+rVV10 left them after a search in PBEsol, and corrected for its size", "program": "VASP 6.6.1, with our DFT code for the band gap and the permittivities, and pydefect 0.10.1 for the correction", "known_error": "Only two deep acceptors' levels were checked, which were 0.06 and 0.13 eV deeper than measured; it binds localised holes less deeply than our study in r²SCAN, by up to 2 eV in the widest gaps."}, "notes": ["Charges from +3 to −1 were calculated, in a supercell of 50 atoms whose images lie 9.7 Å apart. There, at one mean-value k-point, away from Γ, VASP relaxed 18 defect structures with PBEsol, and then, with r²SCAN+rVV10, the best at each charge that the defect held. A relaxation stops, often at its first step in the second functional, once it is predicted to gain under 4 meV more in the first or 8 meV in the second, and that gain is counted. One that runs out of steps may have up to 50 meV left. The size correction (after Kumagai and Oba) uses a static permittivity of 6.7 to 12.6 by axis.", "VASP then ran HSE06 on six of the defect's structures and on the perfect cell, with the atoms held. Those are the states that were stable in r²SCAN or might become so, and the hybrid hasn't tested any other charge. The valence-band top is the perfect cell's highest level, moved by r²SCAN's step from its k-point to the true top, and the gap of 2.8 eV is HSE06's by our DFT code.", "This Mg has no valence electron left to give once the defect's charge is −1, so at +1 and +3 the further holes are on the host's atoms. Only the nearest neighbours are listed, so longer bonds may be left out.", "The remaining notes are on the crystal's structure and ground state.", "The gap in r²SCAN+rVV10 is typically 20 to 30% too narrow, by our tests."], "caution": "Some of these results are doubtful; see the notes after them.", "structure": {"cell": {"a": 3.763, "b": 19.235, "c": 6.157}, "sites": [["In", "4a", 0, 0.1667, 0], ["Ga", "4a", 0, 0.3856, 0.0555], ["S", "4a", 0, 0.0646, 0.7064], ["S", "4a", 0, 0.2797, 0.2402], ["S", "4a", 0, 0.3969, 0.6948]], "relaxed_in": "r²SCAN+rVV10", "starting_structure": "a calculated one from the Materials Project"}, "values": {"host_band_gap_eV": 2.77, "stable_charges": [3, 1, -1], "transition_levels": [{"charges": "+3/+1", "above_valence_band_eV": 0.46, "below_conduction_band_eV": 2.31}, {"charges": "+1/-1", "above_valence_band_eV": 0.7, "below_conduction_band_eV": 2.07}]}, "ground_state": {"method": "r²SCAN+rVV10", "program": "our DFT code", "energy_above_hull_meV_per_atom": 0, "magnetic_order": "none"}, "notes_on_the_results": {"notes": ["As the Fermi level rises through the gap, the defect's charge goes from +3 to +1, then −1. (+3/+1) lies 0.46 eV above the valence-band top and 2.31 eV below the conduction-band bottom. It takes more than one electron at once (negative U), and there the charge +2 lies 0.22 eV higher. (+1/−1) lies 0.70 eV above the valence-band top and 2.07 eV below the conduction-band bottom. It takes more than one electron at once (negative U), and there the charge 0 lies 0.32 eV higher.", "Counting from the valence-band top, the study from r²SCAN+rVV10's energies, in the same gap, has (+3/+1) at 0.36 eV; (+1/0) at 0.51 eV; (0/−1) at 0.61 eV. That study's energy at a charge of 0 isn't plain r²SCAN's, whose self-interaction tends to spread a carrier. The trapped hole's energy is taken from its orbital, as calculated in the same structure without that carrier.", "At a charge of −1, it has 4 S at 2.35 to 2.47 Å, where Ga had 4 S at 2.23 to 2.33 Å. At a charge of +1, it has 5 S at 2.39 to 2.80 Å, where Ga had 4 S at 2.23 to 2.33 Å, and lies 1.1 Å off the site, and 2 S atoms have moved 0.8 to 1.0 Å off their sites, and two S have formed a bond of 2.11 Å. At a charge of +3, it has 4 S at 2.31 to 2.57 Å, where Ga had 4 S at 2.23 to 2.33 Å, and lies 0.6 Å off the site, and one S atom has moved 2.1 Å off its site, and two S have formed a bond of 2.05 Å.", "With self-interaction taken out, the study in r²SCAN traps a hole 0.61 eV from the valence-band top, at a charge of 0. Methods can differ by half an eV or more on such a carrier, even on one structure.", "HSE06 often makes so wide a gap too narrow, by a few tenths of an eV or, in the widest, by over 2 eV, so levels may lie further from one edge or both than is given, and one just inside the true gap may be missed."]}, "run_times": {"this_property": ["Our DFT code, r²SCAN single point, 2 runs (10 atoms): 9 s (40 k-points) and 22 s (200 k-points) on 4 vCPUs (AMD EPYC).", "Our DFT code, r²SCAN single point with band energies, 3 runs (10 atoms): from 12 s (40 k-points, bands at 14 k-points) to 25 s (40 k-points, bands at 63 k-points) on 4 vCPUs (AMD EPYC), summing to 50 s.", "Our DFT code, HSE06 single point with band energies (10 atoms, 48 k-points, bands at 4 k-points): 66 s on 16 vCPUs (AMD EPYC).", "Our DFT code, r²SCAN DFPT Γ-point phonons, permittivity and Born charges with their ground state (10 atoms, 60 k-points, further k-points of its own for the field's response): 38 s on 16 vCPUs (AMD EPYC).", "pydefect, finite-size charge corrections, 31 runs: 2 to 3 s each on 4 vCPUs (AMD EPYC), summing to 71 s.", "Its runs, timed or not, include those on the perfect crystal, and the semilocal search for the defect's structures."]}}